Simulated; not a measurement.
{"formula": "Na2S2O3", "space_group": "P2_1/c", "property": "band gap under pressure", "method": {"name": "r²SCAN, from cells of slightly less and more volume with the shape and atoms relaxed, at 0 K", "program": "dft", "known_error": "In our tests of r²SCAN on nine mostly stiff crystals without moments, the gap's dE/d ln V was on average 1.0 eV from the measured one and its dE/dP 7 meV per GPa, though a soft crystal's error per GPa can be many times that."}, "notes": ["The remaining notes are on the crystal's structure and ground state.", "The gap in r²SCAN is typically 20 to 30% too narrow, by our tests."], "caution": "Some of these results are doubtful; see the notes after them.", "structure": {"cell": {"a": 8.48, "b": 8.077, "c": 6.4, "beta": 96.81}, "sites": [["Na", "4e", 0.0464, 0.1967, 0.1236], ["Na", "4e", 0.4177, 0.6261, 0.7046], ["S", "4e", 0.2331, 0.5479, 0.2044], ["S", "4e", 0.2883, 0.1047, 0.4753], ["O", "4e", 0.1182, 0.0372, 0.824], ["O", "4e", 0.1634, 0.7041, 0.1163], ["O", "4e", 0.3834, 0.5857, 0.3394]], "relaxed_in": "r²SCAN", "starting_structure": "a measured one from the Crystallography Open Database"}, "values": {"gap_slope_with_pressure_meV_per_GPa": null, "gap_slope_with_log_volume_eV": null, "least_direct_gap_slope_with_log_volume_eV": null, "hydrostatic_bulk_modulus_GPa": 29.7}, "ground_state": {"method": "r²SCAN", "program": "dft", "energy_above_hull_meV_per_atom": 44, "band_gap_eV": 4.84, "magnetic_order": "none"}, "notes_on_the_results": {"notes": ["With 2% less and more volume (steps of 0.02 in ln V), and the shape and atoms relaxed, the pressure changes by +0.63 and −0.56 GPa, which is a bulk modulus of 29.7 GPa. Each 1% of volume changes a by 0.34%, b by 0.30% and c by 0.38%, and the angles too.", "The r²SCAN gap changes by +22 meV when squeezed and by −59 meV when stretched. Those make no single slope. The squeezed side alone gives a dE/d ln V of −1.08 eV and the stretched side −2.95, and neither counts as a result.", "The least direct gap changes by +22 meV when squeezed and by −50 meV when stretched. Those make no single slope. The squeezed side alone gives a dE/d ln V of −1.08 eV and the stretched side −2.50, and neither counts as a result."]}, "run_times": {"this_property": ["r²SCAN relaxation in a fixed cell, 7 runs (28 atoms, 90 k-points): from 16 s (1 step) to 69 s (7 steps) on 16 vCPUs, summing to 4.9 min.", "r²SCAN single point with band energies, 3 runs (28 atoms, 24 k-points): from 14 s (bands at 38 k-points) to 19 s (bands at 57 k-points) on 16 vCPUs (Intel Xeon), summing to 50 s.", "Together these used 91 vCPU-minutes."]}}